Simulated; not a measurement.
{"formula": "Zr2NbRu5Si2", "space_group": "P4/mbm", "property": "relaxed structure and formation energy", "method": {"name": "r²SCAN", "program": "dft", "known_error": "On alloys and other crystals with few anions or none in our tests, it missed measured formation enthalpies by 0.05 eV per atom and volumes by 1.5% on average. Its competing phases and elements may have used any of our builds. Put on one zero, their energies agreed within 0.13 meV per atom in nine of ten, but about one magnetic run in fifty ended in another state."}, "notes": ["A learned potential took the relaxation's first steps, and DFT finished it. No distortion of lower symmetry was looked for, except any that an order of spins or orbitals brings, so the crystal may be unstable against one.", "The hull is built from a list of measured and predicted phases of these elements, in the same method. Most of those were relaxed by a learned potential and then loosely by DFT, which in a few left the potential's cell as it was.", "In our tests the cohesive energies of 22 transition metals missed by 0.4 eV per atom on average, and a compound carries its elements' errors in proportion.", "The states at the Fermi level are averaged over about 0.1 eV.", "A label such as Ru1 counts that element's sites, in the structure's order.", "Our list of phases has no other structure of this formula, so none was compared."], "structure": {"cell": {"a": 9.676, "c": 3.3}, "sites": [["Zr", "4g", 0.1733, 0.6733, 0], ["Nb", "2a", 0, 0, 0], ["Ru", "2c", 0, 0.5, 0.5], ["Ru", "8j", 0.0703, 0.2089, 0.5], ["Si", "4g", 0.3756, 0.8756, 0]], "relaxed_in": "r²SCAN", "before_relaxation": {"source": "a guess, made by putting other elements into another crystal's structure, and relaxing or resizing it with learned potentials", "space_group": "P4/mbm", "cell": {"a": 9.738, "c": 3.248}, "sites": [["Zr", "4g", 0.1738, 0.6738, 0], ["Nb", "2a", 0, 0, 0], ["Ru", "2c", 0, 0.5, 0.5], ["Ru", "8j", 0.0705, 0.2077, 0.5], ["Si", "4g", 0.3753, 0.8753, 0]]}}, "values": {"formation_energy_eV_per_atom": -0.724, "energy_above_hull_meV_per_atom": 0, "cohesive_energy_eV_per_atom": 6.59, "band_gap_eV": 0.0, "states_at_fermi_level_per_eV_per_atom": 0.46, "unenhanced_sommerfeld_coefficient_mJ_per_K2_per_mol_of_atoms": 1.07, "density_g_per_cm3": 8.99, "volume_Å3_per_atom": 15.45, "magnetic_order": "none", "dimensions_of_bonding": 3, "is_polar": false, "nearest_neighbours_Å": {"Ru–Si": 2.37, "Nb–Ru": 2.7, "Zr–Si": 2.77}, "neighbours": {"Zr": "3 Si (1 at 2.77 and 2 at 2.92 Å), 10 Ru (2 at 2.89, 4 at 3.00 and 4 at 3.10 Å), 2 Zr at 3.30 Å and 2 Nb at 3.58 Å", "Nb": "8 Ru at 2.70 Å, 2 Nb at 3.30 Å and 4 Zr at 3.58 Å", "Ru1": "4 Si at 2.37 Å, 4 Zr at 2.89 Å and 4 Ru at 2.90 Å", "Ru2": "2 Si at 2.37 Å (88° apart), 2 Nb at 2.70 Å, 4 Ru (1 at 2.90 and 3 at 3.02 Å) and 4 Zr (2 at 3.00 and 2 at 3.10 Å)", "Si": "6 Ru at 2.37 Å and 3 Zr (1 at 2.77 and 2 at 2.92 Å)"}, "shortest_distances_of_other_pairs_Å": {"Si–Si": 3.3, "Nb–Si": 3.83}, "lowest_mixture_of_other_formulas": [{"formula": "Zr3Ru5Si2", "space_group": "P4/mbm", "share_of_atoms": 0.667, "formation_energy_eV_per_atom": -0.8, "structure_is_from": "Alexandria"}, {"formula": "Nb2Ru5Si", "space_group": "Pbam", "share_of_atoms": 0.178, "formation_energy_eV_per_atom": -0.443, "structure_is_by_analogy": true}, {"formula": "NbRuSi", "space_group": "Pnma", "share_of_atoms": 0.133, "formation_energy_eV_per_atom": -0.732, "structure_is_by_analogy": true}, {"formula": "NbRu", "space_group": "Immm", "share_of_atoms": 0.022, "formation_energy_eV_per_atom": -0.309, "structure_is_by_analogy": true}], "energy_above_that_mixture_meV_per_atom": -8}, "notes_on_the_results": {"notes": ["The formation energy is relative to ω-Zr (lower in r²SCAN than its usual form), bcc Nb, hcp Ru and diamond Si.", "The relaxed crystal is itself among the listed phases, one built by analogy with a form of Zr₂TaRu₅Si₂.", "No lower state came from starting with parallel or opposed spins. The first, coarse run had moments, which died in the relaxation."]}, "run_times": {"relaxation_and_ground_state": ["The learned potential PET-MAD, first guess at the structure, which DFT may not use (20 atoms): 13 s on 4 vCPUs (AMD EPYC).", "r²SCAN single point, 6 runs (20 atoms): from 16 s (108 k-points, light settings) to 38 s (108 k-points, spin-polarised, light settings) on 4 vCPUs (AMD EPYC), summing to 2.9 min.", "r²SCAN single point, 6 runs: from 13 s (20 atoms, 108 k-points, spin-polarised, light settings) to 29 s (40 atoms, 54 k-points, spin-polarised, light settings) on 16 vCPUs (AMD EPYC), summing to 1.9 min.", "r²SCAN relaxation, 3 runs (20 atoms): from 23 s (288 k-points, 5 steps) to 64 s (126 k-points, spin-polarised, 7 steps) on 16 vCPUs (AMD EPYC), summing to 2.5 min.", "r²SCAN single point with band energies (20 atoms, 144 k-points, bands at 102 k-points): 22 s on 16 vCPUs (AMD EPYC).", "Together these used 88 vCPU-minutes."]}}